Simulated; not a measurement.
{"formula": "VP4O12", "space_group": "C2/c", "property": "electric field gradients and quadrupole couplings", "method": {"name": "r²SCAN+U (U = 1 eV on V)", "program": "dft", "known_error": "In our tests on 74 crystals, none a known magnet or with a U, 83 quadrupole couplings lay typically 10% from the measured ones, but small ones can be far off, and in four salts with nearly degenerate d orbitals Fe's Mössbauer splittings were mostly 1.6 to 3 times too large."}, "notes": ["The gradients are for atoms at rest. Vzz is the tensor's principal value of largest size. A coupling is the size of eQVzz/h, for the isotope's tabulated quadrupole moment Q (Stone, IAEA, INDC(NDS)-0833, 2021). A site's number counts its element's sites in the structure's order.", "The gradients are those of the magnetic state, whose order, uneven filling of the orbitals or slight distortion can give a site a gradient or an asymmetry that the structure's symmetry forbids. Where it makes a site's atoms differ, the largest is given. An NQR line leaves out the hyperfine field of that order, which would split it.", "The remaining notes are on the crystal's structure and ground state.", "r²SCAN+U can choose the wrong magnetic order, or give one to a crystal that really has none.", "A U can give moments to a compound with one d electron that really has none, as it does the metal SrVO₃, and VO₂, whose ions really pair."], "caution": "The crystal's structure or ground state is in some doubt; see the notes after the results.", "structure": {"cell": {"a": 9.253, "b": 13.603, "c": 7.477, "beta": 112.54}, "sites": [["V", "4e", 0, 0.1365, 0.25], ["P", "8f", 0.0509, 0.3373, 0.0918], ["P", "8f", 0.1376, 0.0786, 0.6992], ["O", "4e", 0, 0.391, 0.25], ["O", "4e", 0, 0.8743, 0.25], ["O", "8f", 0.0633, 0.3465, 0.604], ["O", "8f", 0.1073, 0.2341, 0.1791], ["O", "8f", 0.1197, 0.031, 0.1905], ["O", "8f", 0.1441, 0.1259, 0.5212], ["O", "8f", 0.212, 0.3933, 0.1211]], "relaxed_in": "r²SCAN+U (U = 1 eV on V)", "starting_structure": "a calculated one from the Alexandria database"}, "values": {"sites": {"V": {"Vzz_1e21_V_per_m2": -7.21, "asymmetry": 0.08, "Vzz_axis": "at 55° to its shortest bond (to O)", "isotope": "51V", "quadrupole_coupling_size_MHz": 9.06, "highest_NQR_line_MHz": 1.94}, "P1": {"Vzz_1e21_V_per_m2": -8.41, "asymmetry": 0.29}, "P2": {"Vzz_1e21_V_per_m2": -5.08, "asymmetry": 0.68}, "O1": {"Vzz_1e21_V_per_m2": 13.0, "asymmetry": 0.6, "isotope": "17O", "quadrupole_coupling_size_MHz": 8.04, "highest_NQR_line_MHz": 2.27}, "O2": {"Vzz_1e21_V_per_m2": 14.0, "asymmetry": 0.29, "isotope": "17O", "quadrupole_coupling_size_MHz": 8.64, "highest_NQR_line_MHz": 2.55}, "O3": {"Vzz_1e21_V_per_m2": 6.76, "asymmetry": 0.19, "isotope": "17O", "quadrupole_coupling_size_MHz": 4.19, "highest_NQR_line_MHz": 1.25}, "O4": {"Vzz_1e21_V_per_m2": 8.79, "asymmetry": 0.18, "isotope": "17O", "quadrupole_coupling_size_MHz": 5.44, "highest_NQR_line_MHz": 1.62}, "O5": {"Vzz_1e21_V_per_m2": 9.65, "asymmetry": 0.3, "isotope": "17O", "quadrupole_coupling_size_MHz": 5.97, "highest_NQR_line_MHz": 1.76}, "O6": {"Vzz_1e21_V_per_m2": 9.81, "asymmetry": 0.25, "isotope": "17O", "quadrupole_coupling_size_MHz": 6.07, "highest_NQR_line_MHz": 1.8}, "O7": {"Vzz_1e21_V_per_m2": 14.1, "asymmetry": 0.32, "isotope": "17O", "quadrupole_coupling_size_MHz": 8.72, "highest_NQR_line_MHz": 2.57}}}, "ground_state": {"method": "r²SCAN+U", "program": "dft", "energy_above_hull_meV_per_atom": 29, "magnetic_order": "antiferromagnetic", "kind_of_order_is_decided_in_this_method": false}, "notes_on_the_results": {"notes": ["By Löwdin's projections, V's d orbitals hold 3.03 electrons, and dxy + dx²−y² − (dxz + dyz)/2 − dz² is −0.49, with z along the axis of Vzz. These counts move charge from anions to cations, so they compare only between sites with like neighbours, and to about 0.03 electron. A positive imbalance makes Vzz more positive, but uneven p orbitals, which aren't counted, often outweigh it.", "The remaining notes are on the crystal's structure and ground state.", "Another structure of this formula, one from the Materials Project in space group Pbcn, lies 10 meV per atom below the crystal.", "The magnetic order is undecided, since the lowest states are too close to rank with confidence.", "The gap depends on the order: in r²SCAN+U and on the same k-points, another state, with a net moment of 1.0 μB per formula unit, has a gap that is 0.15 eV narrower.", "The electrons with a U may settle in several states, and this is the lowest that a search found in this cell."]}, "run_times": {"this_property": ["r²SCAN+U single point with electric field gradients (34 atoms, 96 k-points, spin-polarised): 1.9 min on 16 vCPUs (Intel Xeon).", "r²SCAN+U single point (34 atoms, 96 k-points, spin-polarised): 62 s on 16 vCPUs (AMD EPYC).", "Together these used 46 vCPU-minutes."]}}